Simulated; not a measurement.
{"formula": "VCl2F2", "space_group": "P2/c", "property": "refractive index and optical absorption", "method": {"name": "r²SCAN+U+rVV10 by independent particles, moved to HSE06's gap, without excitons, local fields, phonons or spin–orbit coupling", "program": "dft", "known_error": "We have no test on magnets, and in our tests on 54 other crystals with direct gaps over 1.2 eV, it missed the refractive index measured below the gap by 3% on average."}, "notes": ["HSE06 can hold up moments and open a false gap in a compound that is really a metal, as many with one d electron or a mixed valence are.", "The onsets share the error of HSE06's gap. In our tests on 44 magnetic insulators of 3d metals, HSE06 missed the measured gap, mostly an edge of absorption, by 0.7 eV on average, and was usually too wide.", "Coordinates of k are in the reciprocal axes of the conventional cell.", "The remaining notes are on the crystal's structure and ground state.", "In our tests on five chlorides and bromides, the gap in r²SCAN with a U was up to 1.5 eV too narrow. We have tested no fluoride, whose gap may be several eV too narrow.", "r²SCAN+U+rVV10 can choose the wrong magnetic order, or give one to a crystal that really has none.", "A U can give moments to a compound with one d electron that really has none, as it does the metal SrVO₃, and VO₂, whose ions really pair."], "caution": "Some of these results are doubtful; see the notes after them.", "structure": {"cell": {"a": 5.316, "b": 7.461, "c": 4.844, "beta": 99.19}, "sites": [["V", "2e", 0, 0.1352, 0.25], ["Cl", "4g", 0.2615, 0.3267, 0.4678], ["F", "4g", 0.1896, 0.0717, 0.9664]], "relaxed_in": "r²SCAN+U+rVV10 (U = 1 eV on V)", "starting_structure": "a calculated one, made by putting other elements into a structure from the Materials Project or the Crystallography Open Database and relaxing it with the learned potential PET-OMat"}, "values": {"refractive_index_at_long_wavelengths": 1.97, "electronic_permittivity": 3.9, "refractive_index_at_589_nm": 2.28, "refractive_index_at_589_nm_by_polarisation": {"at 40° from c": 1.9, "along b": 2.2, "at 49° from a": 2.67}, "birefringence_at_long_wavelengths": 0.45, "birefringence_at_589_nm": 0.767, "abbe_number": null, "onset_of_direct_absorption_at_1_per_μm_eV": 2.1, "onset_above_band_gap_eV": 0.03, "onset_of_direct_absorption_at_10_per_μm_eV": 2.49, "direct_absorption_at_589_nm_per_μm": 1.1, "efficiency_of_an_ideal_solar_cell_0.5_μm_thick_by_direct_absorption_percent": 19.8}, "ground_state": {"method": "r²SCAN+U+rVV10", "program": "dft", "energy_above_hull_meV_per_atom": 33, "magnetic_order": "ferromagnetic", "kind_of_order_is_decided_in_this_method": false}, "notes_on_the_results": {"notes": ["Every transition is moved up by 1.37 eV, which makes the least direct gap 2.09 eV, as in HSE06. That is also its band gap, to within 0.02 eV.", "The transition across r²SCAN+U+rVV10's least direct gap, at a point near k = (0.55, 0.5, −0.41), is weak: its Kane energy 2|p|²/m is 0.04 eV, as a mean over polarisations. No transition at that point up to 3.0 eV higher has a mean Kane energy of 1 eV.", "Some polarisation reaches 1 per μm at 2.09 eV, and at 2.22 eV all of them do, a spread of 0.13 eV. The first polarisation lies at 27° from c and the last along b, 90° apart.", "Up to 9 eV, the mean ε₂, smoothed by 0.1 eV, has peaks of 1.7 at 2.6 eV, 2.7 at 3.3 eV, 3.5 at 4.3 eV and 3.5 at 7.2 eV.", "Light of 589 nm lies above the direct gap, so the index there is the real part of a complex one, which we haven't tested and which can change fast with the wavelength. The mean index rises by 0.0569 from 656 to 486 nm, for an Abbe number of 22.5, which doesn't count, since the crystal absorbs at or near those wavelengths.", "Sunlight (AM1.5G) offers 13.0 mA/cm² above the band gap of 2.07 eV, of which a film 500 nm thick on a mirror, with no reflection at its front, absorbs 12.1. With only the radiative loss of a perfect absorber with that gap, a film's efficiency would be 19.8%. That is as uncertain as the absorption near the edge.", "The shift exceeds the gap that it corrects, so the strength of the absorption near the edge is uncertain. Where that absorption is strong, the index is uncertain too, even at long wavelengths. In a magnet one shift for all transitions is crude, and those within an ion's own shell, which colour many such crystals, are missing. Local fields would lower the index and the absorption most for light polarised perpendicular to its chains.", "The remaining notes are on the crystal's structure and ground state.", "The magnetic order is undecided, since the lowest states are too close to rank with confidence.", "The gap depends on the order: in r²SCAN+U+rVV10 and on the same k-points, another state, with opposed spins and no net moment, has a gap that is 0.07 eV wider."]}, "run_times": {"this_property": ["HSE06 single point with band energies (10 atoms, 40 k-points, bands at 8 k-points, spin-polarised): 46 s on 16 vCPUs (Intel Xeon).", "r²SCAN+U+rVV10 single point with independent-particle optics (10 atoms, 224 k-points, 112-point k-mesh for the optics, 90 bands, k·p interpolation between the k-points, spin-polarised): 35 s on 16 vCPUs (Intel Xeon).", "r²SCAN+U+rVV10 single point with independent-particle optics (10 atoms, 224 k-points, 1 k-point for the optics, 25 empty bands, spin-polarised): 35 s on 16 vCPUs (Intel Xeon).", "Together these used 31 vCPU-minutes."]}}